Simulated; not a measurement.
{"material": "amorphous Ge₂₅Se₄₅Te₃₀", "family": "selector and phase-change alloys", "design": {"base": "Se", "second": "Ge", "second_percent": 25, "third": "Te", "third_percent": 30, "fourth": null, "fourth_percent": 0}, "nominal_atomic_percent": {"Ge": 25.0, "Se": 45.0, "Te": 30.0}, "method": "One cell of this glass, which learned potentials quenched from the melt and DFT then relaxed. One cell's values scatter about the glass's. The melts were cooled under a load, which was chosen to bring six trial glasses near their measured densities. So fast a quench leaves more disorder than a real glass has, and the composition may really crystallise or unmix. VASP then calculated the cells in r²SCAN+rVV10 at one k-point, without spin. A cell counts as relaxed if no force is over 0.15 eV/Å. A learned potential proposes how the ions follow a strain or a field, and directions in which it slides are pinned. That can leave one cell's modulus a fifth too high. The moduli are Voigt's averages, an upper bound. Neighbours are counted within 0.4 Å of the sum of their covalent radii but not across four-membered rings, and their means are over the atoms. The mean bond length averages each kind of bond's median. The formation energy is from the elements' crystals and molecules, whose runs had their own cutoff and k-meshes, with no correction. The electrons' responses are plain r²SCAN's. The spectrum is of independent electrons on a finer mesh, with the empty bands raised by HSE06's shift. Tauc's line is fitted where α is 100,000 to 400,000 per cm. The index is at 1550 nm, from that spectrum alone. The index leaves out the defects' absorption, below the Tauc gap or under 0.25 eV in r²SCAN. A nearly gapless cell's index can be a fifth from the others'.", "check_against_measurements": {"summary": "Against measurements on chalcogenide films and glasses, this method's mean error, and its root-mean-square error in a change, were: density 3% low and 4% (32 cases, and 1 with no value); Young's modulus 14% low and 20% (32 cases); index 7% high and 11% (18 cases); dielectric constant κ 4% high and 24% (8 cases, and 2 with no value); Tauc gap 22% low and 29% (27 cases). Over amorphous materials of all sorts, they were 1% high and 2% for 50 bond lengths, and 1% high and 13% for 53 coordination numbers. Between like materials the Tauc gap did no better than predicting no change. There were too few cases to judge dielectric constant κ. No formation energy or thermal conductivity was compared.", "properties": {"density": {"bar": "met", "least_change_taken_as_resolved": "10%"}, "Young's modulus": {"bar": "missed, with an error in a change of 20%, against a bar of 13% and 44% for predicting no change", "least_change_taken_as_resolved": "22%"}, "refractive index": {"bar": "missed, with an error in a change of 11%, against a bar of 3.5% and 22% for predicting no change", "least_change_taken_as_resolved": "13%"}, "mean bond length": {"bar": "missed, with an error in a change of 2.7% among films, against a bar of 2% and 22% for predicting no change", "least_change_taken_as_resolved": "4%"}, "mean coordination number": {"bar": "missed, with an error in a change of 13% (15% among films), against a bar of 10% and 69% for predicting no change", "least_change_taken_as_resolved": "17%"}}, "failed": {"Tauc gap, between like materials": "an error in a change of 29%, against a bar of 9% and 24% for predicting no change"}}, "atoms_in_the_cell": {"Ge": 25, "Se": 45, "Te": 30}, "density_g_per_cm3": 4.589, "youngs_modulus_gpa": 15.555, "mean_coordination": 2.52, "mean_bond_length_angstrom": 2.486, "formation_energy_ev_per_atom": -0.096, "static_dielectric_constant": 11.619, "refractive_index": 2.887, "tauc_gap_ev": 1.218, "bulk_modulus_gpa": 12.155, "shear_modulus_gpa": 6.044, "electronic_dielectric_constant": 7.908, "hse06_gap_between_levels_at_gamma_ev": 1.305, "failures": [], "structure_from_the_learned_potential": {"cubic_cell_side_angstrom": 14.842, "positions_angstrom": {"Ge": [[14.632, 9.539, 2.011], [3.786, 11.009, 8.003], [14.622, 0.033, 13.282], [10.033, 5.81, 9.989], [5.606, 3.289, 5.035], [2.998, 7.553, 8.622], [5.395, 0.676, 12.207], [3.869, 8.668, 11.881], [14.072, 14.69, 7.58], [1.348, 12.24, 9.357], [2.341, 2.19, 13.87], [8.58, 2.159, 12.246], [12.631, 5.204, 11.62], [0.954, 7.037, 11.701], [12.793, 9.054, 4.499], [0.66, 10.19, 13.297], [3.375, 2.354, 2.349], [5.301, 11.307, 4.716], [10.632, 8.681, 7.663], [11.786, 0.836, 12.867], [6.408, 8.631, 2.683], [11.51, 2.891, 14.246], [5.27, 14.827, 3.991], [3.561, 4.743, 7.676], [3.463, 8.93, 2.648]], "Se": [[9.514, 3.936, 13.527], [6.376, 12.883, 3.287], [3.555, 11.962, 10.155], [14.277, 8.149, 13.145], [3.342, 3.67, 4.318], [6.869, 1.634, 13.796], [2.931, 6.565, 12.866], [1.436, 8.707, 10.015], [3.061, 10.567, 4.34], [2.978, 10.272, 13.549], [6.955, 9.617, 4.783], [5.535, 1.383, 2.084], [3.871, 5.707, 9.819], [12.498, 13.526, 8.945], [1.952, 0.422, 2.584], [4.85, 8.914, 8.024], [13.684, 7.564, 6.158], [1.235, 14.55, 8.833], [5.84, 4.728, 6.892], [11.355, 3.794, 10.193], [6.253, 1.133, 5.826], [2.665, 2.558, 7.823], [4.757, 6.999, 3.2], [14.618, 11.271, 0.399], [12.68, 8.195, 2.267], [11.312, 7.187, 11.427], [5.069, 9.968, 1.239], [0.359, 1.556, 0.159], [1.487, 10.96, 7.337], [2.989, 14.551, 4.596], [12.657, 13.859, 14.143], [13.173, 4.549, 13.856], [13.662, 1.184, 11.434], [10.077, 6.342, 7.633], [14.448, 10.727, 4.046], [7.211, 12.305, 14.359], [1.508, 7.923, 1.818], [2.123, 6.392, 6.737], [8.388, 8.097, 1.486], [14.665, 5.396, 10.431], [9.822, 0.177, 11.768], [13.648, 2.196, 7.506], [5.242, 12.443, 6.802], [1.6, 13.459, 12.67], [14.262, 13.603, 5.469]], "Te": [[6.761, 11.62, 12.012], [8.087, 6.043, 4.834], [0.838, 2.745, 6.0], [11.919, 4.249, 5.417], [9.809, 1.089, 7.782], [10.672, 13.319, 7.193], [14.462, 11.763, 11.335], [6.594, 8.374, 12.527], [9.287, 0.18, 1.56], [7.52, 5.604, 10.705], [10.533, 13.617, 3.591], [12.967, 0.226, 3.773], [4.531, 2.659, 10.753], [3.672, 14.655, 14.023], [6.639, 14.049, 10.512], [10.531, 5.964, 3.673], [9.637, 2.412, 5.436], [3.236, 4.11, 0.467], [8.873, 9.769, 9.267], [10.768, 11.043, 10.781], [11.318, 2.309, 1.974], [13.64, 3.862, 3.297], [9.803, 12.103, 14.729], [13.162, 8.962, 8.23], [7.305, 6.659, 14.548], [7.117, 4.084, 3.085], [10.441, 9.816, 5.289], [10.37, 9.881, 13.28], [1.85, 2.607, 11.425], [7.705, 2.934, 9.889]]}}, "structure_relaxed_by_dft": {"cubic_cell_side_angstrom": 14.93, "positions_angstrom": {"Ge": [[14.671, 9.568, 2.042], [3.712, 11.067, 8.026], [14.697, 0.017, 13.302], [10.081, 5.844, 10.078], [5.636, 3.374, 5.094], [2.931, 7.571, 8.634], [5.379, 0.661, 12.185], [3.868, 8.662, 11.957], [14.183, 14.766, 7.621], [1.305, 12.301, 9.46], [2.273, 2.225, 13.939], [8.605, 2.097, 12.318], [12.677, 5.204, 11.701], [0.938, 7.028, 11.7], [12.869, 9.089, 4.596], [0.629, 10.172, 13.369], [3.44, 2.402, 2.376], [5.298, 11.436, 4.774], [10.662, 8.714, 7.773], [11.847, 0.824, 12.878], [6.495, 8.799, 2.696], [11.543, 2.829, 14.305], [5.319, 0.059, 4.057], [3.575, 4.715, 7.759], [3.521, 9.065, 2.691]], "Se": [[9.497, 3.84, 13.66], [6.435, 13.027, 3.409], [3.508, 11.921, 10.235], [14.344, 8.139, 13.162], [3.381, 3.745, 4.328], [6.905, 1.446, 13.824], [2.891, 6.557, 12.916], [1.368, 8.718, 10.022], [3.061, 10.716, 4.359], [2.928, 10.276, 13.65], [6.992, 9.783, 4.831], [5.624, 1.45, 2.143], [3.926, 5.806, 9.849], [12.561, 13.55, 8.887], [2.018, 0.485, 2.601], [4.734, 8.957, 7.924], [13.789, 7.681, 6.316], [1.212, 14.621, 8.996], [5.838, 4.831, 6.938], [11.37, 3.805, 10.288], [6.273, 1.216, 5.896], [2.725, 2.515, 7.906], [4.85, 7.144, 3.233], [14.532, 11.214, 0.332], [12.848, 8.045, 2.427], [11.385, 7.208, 11.523], [5.112, 10.126, 1.273], [0.318, 1.512, 0.136], [1.399, 11.063, 7.406], [3.028, 14.776, 4.646], [12.727, 13.907, 14.12], [13.182, 4.548, 13.942], [13.741, 1.2, 11.462], [10.042, 6.394, 7.723], [14.365, 10.88, 3.992], [7.225, 12.302, 14.31], [1.558, 8.035, 1.911], [2.03, 6.291, 6.83], [8.482, 8.334, 1.475], [14.682, 5.387, 10.461], [9.889, 0.169, 11.757], [13.771, 2.201, 7.603], [5.187, 12.535, 6.88], [1.592, 13.497, 12.797], [14.553, 13.818, 5.492]], "Te": [[6.802, 11.708, 11.925], [8.104, 6.205, 4.723], [0.848, 2.784, 6.105], [12.024, 4.361, 5.489], [9.879, 1.107, 7.792], [10.746, 13.499, 7.124], [14.525, 11.84, 11.461], [6.472, 8.406, 12.696], [9.512, 0.052, 1.93], [7.586, 5.607, 10.849], [11.417, 13.197, 2.871], [13.21, 0.285, 3.736], [4.577, 2.843, 10.989], [3.67, 14.821, 14.068], [6.627, 14.129, 10.462], [10.581, 5.994, 3.655], [9.834, 2.487, 5.459], [3.23, 4.116, 0.463], [8.997, 9.946, 9.355], [11.01, 11.023, 10.897], [11.376, 2.223, 1.962], [13.808, 3.856, 3.491], [9.793, 12.233, 14.718], [13.163, 9.028, 8.395], [7.431, 6.782, 14.704], [7.139, 4.115, 3.121], [10.512, 9.833, 5.398], [10.481, 9.934, 13.401], [1.868, 2.632, 11.475], [7.747, 2.989, 9.986]]}}, "run_times": ["melt and quench on a learned NEP in LAMMPS, and an anneal on PET-MAD-S 1.6, 6 runs (100 atoms): 862 to 951 s each on 4 vCPUs (AMD EPYC).", "r²SCAN+rVV10 relaxation in VASP, 6 runs (100 atoms): 604 to 1,672 s each on 16 vCPUs (AMD EPYC, Intel Xeon).", "r²SCAN response to a field in VASP, 4 runs (100 atoms): 1,561 to 3,651 s each on 16 vCPUs (AMD EPYC, Intel Xeon).", "r²SCAN+rVV10 force constants in VASP, 4 runs (100 atoms): 445 to 1,096 s each on 16 vCPUs (AMD EPYC, Intel Xeon).", "r²SCAN+rVV10 elastic constants in VASP, 6 runs (100 atoms): 1,148 to 2,560 s each on 16 vCPUs (AMD EPYC, Intel Xeon).", "HSE06 levels in VASP, 4 runs (100 atoms): 242 to 633 s each on 16 vCPUs (AMD EPYC, Intel Xeon).", "r²SCAN optical spectrum in VASP, 4 runs (100 atoms): 549 to 711 s each on 16 vCPUs (AMD EPYC, Intel Xeon)."]}